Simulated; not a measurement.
{"formula": "HfNi5", "space_group": "F-43m", "property": "vacancy", "of": {"defect": "Hf vacancy", "ends_as": "Ni on Hf's site beside a vacancy of Ni", "charge": 0}, "method": {"name": "r²SCAN supercell, relaxed in a fixed cell", "program": "dft", "known_error": "In 25 pure metals the vacancy's energy was 0.3 eV from the measured one on average and up to 1.1 eV off; no alloy or metallic compound was checked, and of magnetic compounds only two oxides, whose O vacancies were 0.3 and 0.9 eV too high."}, "notes": ["Those differ slightly, which adds to the error of any difference between the runs, and can by itself fail a check.", "It is in a ferromagnetic supercell of 48 atoms that repeats every 9.4 Å.", "In the compound the chemical potential of Hf is at most its element's, and wherever it is lower, the vacancy costs less by as much.", "The values leave out spin–orbit coupling.", "The remaining notes are on the crystal's structure and ground state.", "r²SCAN can give a metal moments that are too large, or that the real one lacks, and can choose the wrong order."], "caution": "The crystal's structure or ground state is in some doubt; see the notes after the results.", "values": {"formation_energy_with_its_atom_put_in_its_element_eV": 5.23, "the_same_with_no_atom_moved_eV": 5.79, "element_as": "hcp Hf (space group P6_3/mmc)", "change_of_net_moment_muB": 3.5}, "structure": {"cell": {"a": 6.618}, "sites": [["Hf", "4a", 0, 0, 0], ["Ni", "4c", 0.25, 0.25, 0.25], ["Ni", "16e", 0.6237, 0.6237, 0.6237]], "relaxed_in": "r²SCAN", "starting_structure": "a calculated one from the Materials Project"}, "ground_state": {"method": "r²SCAN", "program": "dft", "energy_above_hull_meV_per_atom": 19, "magnetic_order": "ferromagnetic"}, "notes_on_the_results": {"notes": ["Relaxing moves the nearest atoms: 16 Ni by 0.01 to 2.60 Å inwards. One Ni atom moves into the empty site and leaves its own, so the defect is an antisite beside a vacancy of Ni. The distances that shorten by 0.4 Å or more, to under 3.6 Å, are 2 Ni–Ni from 5.24 to 2.61 Å, 4 Ni–Ni from 4.05 to 2.69 Å, 2 Ni–Ni from 4.68 to 2.68 Å, 1 Ni–Ni from 5.42 to 2.73 Å, 1 Ni–Ni from 4.31 to 2.75 Å and 2 Ni–Ni from 4.05 to 3.52 Å.", "A learned potential (PET-OMat) gave DFT its first guess, and found no other low minimum by pushing the atoms around this vacancy. The potential also relaxed nearby atoms of other elements into the empty site. Only its lowest result was a further starting structure for DFT, with one Ni moved in from 2.7 Å away. That led to the lowest form. A form with the site still empty could persist behind a barrier, which wasn't calculated. Such a search can miss a still lower form. Also relaxed: the same site from its first guess, 0.53 eV higher (its largest move is Ni's 0.02 Å).", "The remaining notes are on the crystal's structure and ground state.", "Learned potentials relaxed some other structures of this formula and put them higher, and DFT didn't calculate them, so one may still be lower."]}, "run_times": {"this_property": ["The learned potential PET-OMat, relaxations of a supercell with a vacancy (47 atoms, 1 defect position): 43 s on 16 vCPUs (AMD EPYC).", "r²SCAN relaxation in a fixed cell (47 atoms, 3×3×3 k-mesh, spin-polarised, 4 steps): 1.9 min on 4 vCPUs (Intel Xeon 6975P-C).", "r²SCAN relaxation in a fixed cell, 2 runs (3×3×3 k-mesh, spin-polarised, 5 steps): 2.2 min (48 atoms) and 3.2 min (47 atoms) on 16 vCPUs (Intel Xeon).", "r²SCAN single point (6 atoms, 12×12×12 k-mesh, spin-polarised): 69 s on 4 vCPUs (Intel Xeon Platinum 8488C).", "r²SCAN single point (47 atoms, 3×3×3 k-mesh, spin-polarised): 16 min on 16 vCPUs (Intel Xeon).", "r²SCAN single point, 3 runs (spin-polarised): from 6 s (6 atoms, 6×6×6 k-mesh) to 12 min (47 atoms, 3×3×3 k-mesh) on 4 vCPUs, summing to 15 min.", "r²SCAN single point, 2 runs (47 atoms, 6×6×6 k-mesh, spin-polarised): 2.5 to 25 min each on 16 vCPUs.", "Together these used 14 vCPU-hours.", "Its runs, timed or not, include those on the perfect crystal, but not any shared ones behind its element's energy.", "Besides those, the learned potential PET-OMat, relaxations with an atom of another element moved into the empty site: 4 min on 16 vCPUs (AMD EPYC), for 64 vacancies at once."]}}